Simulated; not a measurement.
{"formula": "AgAuTe4", "space_group": "P2/c", "property": "relaxed structure and ground state", "method": {"name": "B3LYP", "program": "dft", "in_general": "The crystal is relaxed with density functional theory in a plane-wave PAW code, using B3LYP, a hybrid functional that was fitted to molecules, with a fifth of exact exchange, with spin. DFT starts from a learned potential's guess (PET-MAD or PET-OMat) where that lies near the starting structure, and from the starting structure too where the guess goes far. A few collinear magnetic orders are tried wherever a moment survives, and the relaxation keeps the starting symmetry unless such an order lowers it. All this is at 0 K, for perfectly ordered crystals, without zero-point energy, spin–orbit coupling, a Hubbard U or long-range dispersion forces. Here r²SCAN relaxes each crystal first and searches its magnetic orders. B3LYP then relaxes it again on a coarser k-mesh, and its energy is corrected to the usual mesh by the change that r²SCAN shows between the two. In HSE06, where we tested it, that leaves an error of about 2 meV per atom in an insulator, and up to 20 in a metal. Where both functionals give a crystal no moments and a gap of over 0.15 eV, and r²SCAN shows that the coarser mesh displaces its structure, that is corrected in the same way.", "caveats": ["Spin–orbit coupling, which is left out, may narrow this gap. In our tests on 257 tellurides, pooled over methods from PBE and r²SCAN to hybrids and G₀W₀, it took 0.2 eV off the gap in the median, and up to 0.6."]}, "structure": {"cell": {"a": 9.222, "b": 5.047, "c": 10.322, "beta": 123.68}, "sites": [["Ag", "2e", 0, 0.04, 0.25], ["Au", "2b", 0.5, 0.5, 0], ["Te", "4g", 0.2103, 0.4419, 0.2069], ["Te", "4g", 0.3048, 0.1401, 0.0383]], "relaxed_in": "B3LYP", "starting_structure": "a measured one from the Crystallography Open Database", "before_relaxation": {"space_group": "P2/c", "cell": {"a": 8.864, "b": 4.478, "c": 10.178, "beta": 124.44}, "sites": [["Ag", "2e", 0, 0.0182, 0.25], ["Au", "2b", 0.5, 0.5, 0], ["Te", "4g", 0.2014, 0.4722, 0.2011], ["Te", "4g", 0.3089, 0.0955, 0.0455]]}}, "values": {"volume_Å3_per_atom": 33.32, "density_g_per_cm3": 6.77, "formation_energy_eV_per_atom": -0.094, "band_gap_eV": 0.71, "least_direct_gap_eV": 1.31, "magnetic_order": "none"}, "measured": ["Measured at an unlisted temperature: a = 8.864 Å, b = 4.478 Å, c = 10.178 Å and β = 124.44° (TMPM. Tschermaks Mineralogische und Petrographische Mitteilungen 33, 203, 1984; COD 1509207). The relaxed volume is 20.0% larger. In the measured cell, the relaxed fractional coordinates put every atom within 0.21 Å of its measured place."], "notes_on_the_results": {"notes": ["Relaxed AgAuTe₄: space group P2/c, 12 atoms in the primitive cell, 33.32 Å³ per atom, 6.77 g/cm³", "Neighbours: Ag has 4 Te (2 at 2.88 and 2 at 3.01 Å) [AgTe₄, with angles of 91, 95, 114 and 143°]. Au has 4 Te (2 at 2.72 and 2 at 2.74 Å) [AuTe₄ square, angles 85 to 95°]. Te1 has 1 Au at 2.72 Å, 1 Te at 2.79 Å and 1 Ag at 3.01 Å. Te2 has 1 Au at 2.74 Å, 1 Te at 2.79 Å and 1 Ag at 2.88 Å.", "Formation energy: −0.094 eV per atom, from fcc Ag (space group Fm-3m), fcc Au (space group Fm-3m) and trigonal Te (space group P3_121).", "Magnetism: no moments. No lower state with moments came from a search in r²SCAN, or from a start with high spins in B3LYP.", "r²SCAN had relaxed the crystal to 29.46 Å³ per atom.", "Band gap (B3LYP): 0.71 eV, indirect, from a point near k = (0.08, 0.5, 0.33) to the zone-boundary point k = (0, 0.5, 0). At their nearest, the two edges' k-points lie 0.29 Å⁻¹ apart. The least direct gap is 1.31 eV, at a point near k = (0.02, 0.5, 0.08). Spin–orbit coupling, which is left out, may narrow this gap. In our tests on 257 tellurides, pooled over methods from PBE and r²SCAN to hybrids and G₀W₀, it took 0.2 eV off the gap in the median, and up to 0.6. On this structure r²SCAN's gap is 0.12 eV, and its least direct gap is 0.65 eV. Here k is in the reciprocal axes of the conventional cell."]}, "run_times": {"this_calculation": ["r²SCAN single point, 4 runs (12 atoms): from 8 s (45 k-points) to 17 s (128 k-points) on 4 vCPUs (AMD EPYC), summing to 51 s.", "r²SCAN single point, 4 runs (12 atoms): from 20 s (100 k-points, spin-polarised, light settings) to 33 s (240 k-points) on 16 vCPUs (Intel Xeon), summing to 1.8 min.", "r²SCAN relaxation (12 atoms, 112 k-points, 8 steps): 15 s on 16 vCPUs (AMD EPYC).", "B3LYP single point, 2 runs (12 atoms, 48 k-points): 74 s (spin-polarised) and 2.2 min on 16 vCPUs.", "B3LYP single point (12 atoms, 48 k-points): 52 s on 32 vCPUs (Intel Xeon).", "B3LYP single point, 2 runs (12 atoms, 48 k-points): 2.6 min and 13 min (spin-polarised) on 16 vCPUs.", "B3LYP single point (12 atoms, 48 k-points): 2.2 min on 32 vCPUs (Intel Xeon).", "PBEsol+U single point (12 atoms, 12 k-points, spin-polarised): 6 s on 4 vCPUs (AMD EPYC).", "B3LYP relaxation, 2 runs (12 atoms): 58 s (45 k-points, 2 steps) and 8.8 min (48 k-points, 8 steps) on 16 vCPUs.", "r²SCAN single point with band energies, 2 runs (12 atoms, 54 k-points): 7 s (bands at 31 k-points) and 50 s (bands at 116 k-points) on 16 vCPUs.", "r²SCAN single point with band energies (12 atoms, 54 k-points, bands at 11 k-points): 12 s on 4 vCPUs (AMD EPYC).", "B3LYP single point with band energies (12 atoms, 48 k-points, bands at 7 k-points): 84 s on 32 vCPUs (Intel Xeon).", "Together these used 11 vCPU-hours."]}}